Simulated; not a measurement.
{"formula": "Rb2SnO2", "space_group": "P2_12_12_1", "property": "dielectric response", "method": {"name": "r²SCAN perturbation theory, at 0 K", "program": "dft", "known_error": "In our tests against measurements, in r²SCAN, electronic permittivities of main-group and closed-shell compounds were typically 4% too high (65 crystals), and static ones under 20 were 4% off (85, mostly measured at room temperature)."}, "notes": ["The indices and the reflectance, at normal incidence, hold well below the gap and above the vibrations, and the polarisability is by Clausius and Mossotti's relation. A single permittivity is a mean over directions, and the single index and the reflectance follow from the mean electronic permittivity. The principal indices are listed lowest first, and the birefringence is their spread.", "Tensors have x along a and y in the plane of a and b, and a Born tensor is that of the atom at its site's listed position, with a row for each direction of the field. An element's sites are numbered in the structure's order.", "The listed frequencies are harmonic, at Γ and transverse, with each degenerate set given once. Stability away from Γ wasn't calculated.", "The static permittivity is for a cell that keeps its shape, so it leaves out any part from a piezoelectric strain.", "The values leave out spin–orbit coupling.", "The remaining notes are on the crystal's structure and ground state.", "The gap in r²SCAN is typically 20 to 30% too narrow, by our tests."], "values": {"static_permittivity": 8.65, "electronic_permittivity": 3.54, "ionic_permittivity": 5.11, "refractive_index": 1.88, "principal_refractive_indices": [1.862, 1.887, 1.895], "birefringence": 0.034, "reflectance_below_the_gap": 0.094, "electronic_polarisability_Å3_per_formula_unit": 13.4, "static_permittivity_tensor": [[9.41, 0, 0], [0, 9.71, 0], [0, 0, 6.82]], "electronic_permittivity_tensor": [[3.56, 0, 0], [0, 3.59, 0], [0, 0, 3.47]], "born_charges_e": [{"site": "Rb1", "mean": 1.17, "tensor": [[1.28, -0.01, -0.01], [-0.05, 1.38, 0], [0.02, 0.01, 0.86]]}, {"site": "Rb2", "mean": 1.25, "tensor": [[1.02, 0.03, -0.04], [0.06, 1.18, 0.03], [-0.1, 0.02, 1.56]]}, {"site": "Sn", "mean": 1.7, "tensor": [[2.16, 0.18, 0.33], [-0.19, 1.64, -0.13], [-0.1, -0.03, 1.31]]}, {"site": "O1", "mean": -1.99, "tensor": [[-1.48, -0.02, 0.01], [-0.09, -2.33, 0.93], [0.14, 0.42, -2.17]]}, {"site": "O2", "mean": -2.13, "tensor": [[-2.98, -1.16, -0.89], [-0.91, -1.86, -0.72], [-0.25, -0.35, -1.55]]}], "infrared_active_frequencies_cm-1": [38, 38, 45, 47, 50, 60, 69, 73, 74, 78, 78, 83, 86, 93, 94, 98, 103, 105, 116, 120, 123, 144, 153, 154, 163, 175, 176, 235, 237, 253, 279, 304, 306, 307, 364, 379, 492, 510, 519, 566, 603, 620], "permittivity_that_each_adds": [0.0, 0.85, 0.02, 0.02, 0.09, 0.63, 0.15, 0.03, 0.03, 0.0, 0.0, 0.17, 0.01, 0.33, 0.09, 0.04, 0.07, 0.04, 0.0, 0.14, 0.33, 0.04, 0.03, 0.0, 0.29, 0.34, 0.02, 0.01, 0.01, 0.04, 0.24, 0.13, 0.0, 0.0, 0.1, 0.08, 0.36, 0.03, 0.27, 0.0, 0.07, 0.0], "other_optical_frequencies_cm-1": [31, 42, 49, 58, 73, 87, 96, 106, 139, 162, 249, 275, 309, 491, 563], "highest_polar_longitudinal_frequency_cm-1": 624}, "structure": {"cell": {"a": 5.776, "b": 7.503, "c": 11.277}, "sites": [["Rb", "4a", -0.0092, 0.107, 0.417], ["Rb", "4a", -0.0055, 0.6443, 0.7615], ["Sn", "4a", -0.0056, 0.6105, 0.4421], ["O", "4a", -0.0171, 0.4169, 0.564], ["O", "4a", 0.1527, 0.8028, 0.5475]], "relaxed_in": "r²SCAN", "starting_structure": "a measured one from the Crystallography Open Database"}, "ground_state": {"method": "r²SCAN", "program": "dft", "energy_above_hull_meV_per_atom": 0, "magnetic_order": "none"}, "notes_on_the_results": {"notes": ["Of the 5.11 that the ions add to the mean permittivity, 0.85 comes from the vibration at 38 cm⁻¹ (kinetic energy 64% Rb and 29% Sn) and 0.63 from that at 60 cm⁻¹ (68% Rb and 23% Sn). The polar vibrations' mean frequency, weighted by what each adds and taken over inverse squares, is 70 cm⁻¹.", "The lowest optical vibration's kinetic energy is 62% Rb and 29% Sn, and the highest one's 93% O."]}, "run_times": {"this_property": ["r²SCAN DFPT Γ-point phonons, permittivity and Born charges with their ground state (20 atoms, 36 k-points, further k-points of its own for the field's response): 2.5 min on 16 vCPUs (Intel Xeon)."]}}